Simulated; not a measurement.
{"property": "capture of carriers at a defect's level", "host": "β-Si₃N₄", "formula": "Si3N4", "space_group": "P6_3/m", "defect": "Mg on a site of Si", "symbol": "Mg_Si", "level": "(-1/-2)", "series": ["Capture at the levels of Mg_Si in β-Si₃N₄", "Capture at the (-1/-2) level of Mg_Si in β-Si₃N₄, alone and with a neighbouring defect", "Capture at the (-1/-2) level of defects on a site of Si in β-Si₃N₄", "Capture at the (-1/-2) level of Mg on a cation's site, in several hosts"], "method": "Every value is calculated by DFT, and not measured, in our plane-wave PAW DFT code. Each is under its method's name: the screened hybrid HSE06; DD-r²SCAN, which is r²SCAN with a share of 1/ε∞ = 0.248 of unscreened exact exchange; the middle-range hybrid HISS; or plain r²SCAN, whose gap is too narrow. The cell has 168 sites, on r²SCAN's lattice, with one mean-value k-point and smooth cutoffs centred on 480 eV (HSE06 and HISS) and 510 eV (DD-r²SCAN and r²SCAN). Each charge's start came from a search of many sites, shapes and spins in r²SCAN and HSE06, on an earlier build. HSE06 relaxed those starts. To find two states that a downhill path joins, one charge's structure is then given the other charge and relaxed. Each method relaxed both states at those spins, and followed each along the line through the minima, with closed shells kept unpolarised. Lower electronic states were searched for at both minima's structures, and not at the other points. The points take a looser SCF tolerance than the default, which moved a test's energy by under 0.2 meV. Where the carrier leaves its orbital on the defect, the difference of the two curves is extended as a straight line. Levels have Kumagai and Oba's correction (Phys. Rev. B 89, 195205), and count from that method's own band edges. The ions beyond the cell are added, as a second vibration that a point charge displaces, to the relaxation energies, Huang–Rhys factors, light, barriers and cross-sections. Cross-sections follow Alkauskas, Yan and Van de Walle (Phys. Rev. B 90, 075202), on each method's anharmonic curves. All take HSE06's electron–phonon coupling with the bands within 26 meV of the edge, uncorrected for the cell's charge, and a point charge's Sommerfeld factor at HSE06's harmonic mean mass. That analysis is by our own code. There is no spin–orbit coupling, dispersion term, vibrational entropy or narrowing of the gap by vibrations.", "lab_check": {"result": "This kind missed most of the marks that were set before it was compared with measurements. Only its levels passed. The figures are HSE06's, mostly for Si, Ge and GaN, and no gate oxide or silicon nitride was checked.", "levels": "Passed in HSE06 and DD-r²SCAN, and missed in the other two. 55 of 57 were found, and missed by 0.13 eV on average (10% of the gap), and by up to 0.67. DD-r²SCAN's missed by 0.13, HISS's by 0.18 and r²SCAN's by 0.28. Differences within a host missed by 0.14 eV, which is 90% of their mean size, though those over 0.2 eV had the right sign in 93% of pairs. The only three in oxides (Ga₂O₃ and ZnO) were all about 0.4 eV too shallow (34 to 71% of their depth). HSE06's gaps of GaN and AlN are 8% too narrow, and the other hybrids' 5 to 16% too wide. Oxides' gaps may be further off.", "relaxation_energies": "Missed. 20 were too large by 0.17 eV on average (53% of the measured mean), as an offset and not a factor, and the other hybrids' were larger still. In GaN about 0.07 eV of that comes from how the measured ones are defined. Changes within a host were good to 28%, and those over 0.1 eV had the right sign in 96% of pairs. Ten phonon energies were 37% too low, largely as they leave out the ions beyond the cell.", "light": "Missed. All 16 energies were too low, by 0.45 eV on average (17%; DD-r²SCAN's missed by 12% and HISS's by 11%) and by up to 1.3 in ZnO, though changes over 0.2 eV within a host all had the right sign. Ten widths in GaN were within 11% on average, but their order was unreliable.", "cross_sections": "Missed badly. 30 of 44 got a value. The 16 that release under three times their relaxation energy were off by a median factor of 10, and by up to 10⁵. The other 14 were off by a median factor of about 6,000, and by up to 10¹⁰ or more, nearly all too low, as were all 7 at attractive centres.", "barriers": "Missed. The cross-sections' own had a value for only 11, which missed by 0.02 eV on average, or as much as their size. Of the 16 classical barriers on the curves, 8 were under 0.1 eV, and the rest were 0.12 to 2.3 eV. So a high barrier or a small cross-section here doesn't show that the real capture is slow."}, "known_error": "A random sample, of 69 levels of 25 defects, was repeated in HSE06 in a cell about twice as large, at one k-point. In gaps over 2 eV the levels moved by 0.3% of the gap on average, the relaxation energies by 1.5% of their mean and the barriers by 5% of theirs. In narrower gaps those were 1.3%, 7% and 27%, the last mostly in a few cases. Cross-sections typically moved under twofold, but at worst by over 10⁵ (in Ge). By the later, fuller set of those repeats, about one in nine distances between the minima, and one in seven Huang–Rhys factors, moved by 10% or more. Searching 26 crossings in all coordinates changed their barriers by about 20% of their mean, and lowered 5 by over 0.1 eV. In a small cell, VASP's HSE06 repeated 172 sums of the two relaxation energies to 0.3% of their mean in the wider gaps, and to 0.5% in the narrower. In one more it ended in another electronic state, and was 55% higher. A barrier that rests on an extended curve is rough. Searching 61 defects again, with three times the random moves, found a lower state at 7 of their 183 stable charges (4%).", "definitions": "Q is the mass-weighted distance along the straight line from the higher charge's minimum (x = 0) to the lower's (x = 1). A charge's relaxation energy is its energy at the other's structure above its own minimum. Its phonon energy is from the cell's curvature along Q about that minimum, and its Huang–Rhys factor counts the phonons in its relaxation. A barrier on the curves is the least classical energy at which the two states meet, with the carrier at its band's edge. Tunnelling or a crossing off the line can make a real activation energy far lower, and a repulsive centre's field adds to it. Marcus's is (released − λ)²/4λ, for the mean relaxation energy λ, where the two are within twofold. A capture is inverted if it releases more than the final charge's relaxation energy. Light's energies are vertical ones, between the level and that band's edge. They're given where they lie in the gap and both charges keep the carrier on the defect, and don't show that it glows. A width is at half height, for a Gaussian. It takes one vibration along the line for all those in the cell, and so is narrower than they would give wherever soft and stiff ones both take part. A cross-section is for direct capture by many phonons alone, into one final structure, and is the coefficient over √(3kT/m), with the density-of-states mass. It leaves out capture through excited or hydrogen-like states, other vibrations, Auger capture and light, so a real one can be far larger. The carrier is taken to be in its band, though many oxides trap holes by themselves. A host's atom between the sites, with an empty site beside it, has sometimes just swung aside by about 1 Å, with its bonds whole. A small v is a vacancy.", "band_gap_eV": {"HSE06": 5.77, "DD-r²SCAN": 6.95, "HISS": 6.62, "r²SCAN": 4.99}, "level_above_valence_band_eV": {"HSE06": 1.4, "DD-r²SCAN": 2.0, "HISS": 1.89, "r²SCAN": 0.9}, "distance_between_the_minima_u½Å": {"HSE06": 1.06, "DD-r²SCAN": 1.09, "HISS": 1.1, "r²SCAN": 0.95}, "longest_move_of_an_atom_Å": {"HSE06": 0.1, "DD-r²SCAN": 0.1, "HISS": 0.1, "r²SCAN": 0.09}, "part_of_each_relaxation_energy_from_ions_beyond_the_cell_eV": 0.21, "states": [{"charge": -1, "net_spin_μB": 1, "structure_in_HSE06": "One Mg lies on a 4-fold site of Si, with 4 N at 1.93 to 2.01 Å.", "relaxation_is_a_rough_one_from_an_extended_curve_in": "r²SCAN", "relaxation_energy_eV": {"HSE06": 0.75, "DD-r²SCAN": 0.89, "HISS": 0.96, "r²SCAN": 0.57}, "phonon_energy_meV": {"HSE06": 65, "DD-r²SCAN": 69, "HISS": 71, "r²SCAN": 59}, "Huang_Rhys_factor": {"HSE06": 9.9, "DD-r²SCAN": 11.0, "HISS": 12.0, "r²SCAN": 7.7}}, {"charge": -2, "net_spin_μB": 0, "structure_in_HSE06": "One Mg lies on a 4-fold site of Si, with 4 N at 1.94 to 1.95 Å.", "relaxation_energy_eV": {"HSE06": 0.92, "DD-r²SCAN": 1.01, "HISS": 1.06, "r²SCAN": 0.77}, "phonon_energy_meV": {"HSE06": 76, "DD-r²SCAN": 79, "HISS": 80, "r²SCAN": 75}, "Huang_Rhys_factor": {"HSE06": 11.0, "DD-r²SCAN": 12.0, "HISS": 12.0, "r²SCAN": 9.1}}], "electron_capture": {"reaction": "Mg_Si(-1) + e⁻ → Mg_Si(-2)", "centre": "repulsive", "energy_released_eV": {"HSE06": 4.37, "DD-r²SCAN": 4.95, "HISS": 4.73, "r²SCAN": 4.09}, "barrier_on_the_curves_eV": {"HSE06": "over 2.5", "DD-r²SCAN": "over 2.5", "HISS": "over 2.5", "r²SCAN": "over 2.5"}, "Marcus's_barrier_eV": {"HSE06": "over 2.5", "DD-r²SCAN": "over 2.5", "HISS": "over 2.5", "r²SCAN": "over 2.5"}, "emitted_light_eV": {"HSE06": 3.45, "DD-r²SCAN": 3.94, "HISS": 3.68, "r²SCAN": 3.32}, "its_width_at_0_K_eV": {"HSE06": 0.67, "DD-r²SCAN": 0.7, "HISS": 0.71, "r²SCAN": 0.64}, "absorbed_light_that_frees_the_carrier_eV": {"HSE06": 5.12, "DD-r²SCAN": 5.84, "HISS": 5.69}, "doubts_on_the_cross_section": "In HSE06 the capture releases over three times its relaxation energy, where one vibration gives far too little, and other routes usually take over. The coupling along the line is very weak, as it is where symmetry forbids it, so other vibrations, or a band just past the edge, may carry the capture.", "direct_multiphonon_cross_section_at_300_K_cm²": {"HSE06": "under 1e-24", "DD-r²SCAN": "under 1e-24", "HISS": "under 1e-24", "r²SCAN": "under 1e-24"}, "in_HSE06": {"coupling_eV_per_u½Å": 0.0003, "coupling_taken_at": "Mg_Si(-2)", "Sommerfeld_factor_at_300_K": 0.0019}}, "hole_capture": {"reaction": "Mg_Si(-2) + h⁺ → Mg_Si(-1)", "centre": "attractive", "energy_released_eV": {"HSE06": 1.4, "DD-r²SCAN": 2.0, "HISS": 1.89, "r²SCAN": 0.9}, "barrier_rests_on_an_extended_curve_in": "HSE06, DD-r²SCAN, HISS and r²SCAN", "barrier_on_the_curves_eV": {"r²SCAN": 0.05}, "Marcus's_barrier_eV": {"HSE06": 0.09, "DD-r²SCAN": 0.29, "HISS": 0.2, "r²SCAN": 0.02}, "emitted_light_eV": {"HSE06": 0.65, "DD-r²SCAN": 1.11, "HISS": 0.94}, "its_width_at_0_K_eV": {"DD-r²SCAN": 0.61, "HISS": 0.65}, "absorbed_light_that_frees_the_carrier_eV": {"HSE06": 2.32, "DD-r²SCAN": 3.01, "HISS": 2.95, "r²SCAN": 1.67}, "doubts_on_the_cross_section": "A value over 4.2e-14 cm² passes what s-wave scattering allows at 300 K, so it only shows that the capture is very fast.", "direct_multiphonon_cross_section_at_300_K_cm²": {"HSE06": 2.5e-14, "DD-r²SCAN": 1.3e-15, "HISS": 8.1e-15, "r²SCAN": 1.6e-13}, "its_range_among_the_hybrids_in_decades": 1.3, "in_HSE06": {"coupling_eV_per_u½Å": 0.061, "coupling_taken_at": "Mg_Si(-1)", "Sommerfeld_factor_at_300_K": 41.0, "coefficient_at_300_K_cm³_per_s": 2.9e-07, "cross_section_cm²": {"150 K": 4.5e-14, "450 K": 2.1e-14}, "its_activation_energy_near_300_K_eV": -0.02}}, "agreement_between_methods": {"the_level_lies": {"in the gap's lower half": "HSE06, DD-r²SCAN, HISS and r²SCAN"}, "the_lower_barrier_on_the_curves_is": {"the hole's": "HSE06, DD-r²SCAN, HISS and r²SCAN"}, "the_electron's_capture_is": {"inverted": "HSE06, DD-r²SCAN, HISS and r²SCAN"}, "the_hole's_capture_is": {"inverted": "HSE06, DD-r²SCAN, HISS and r²SCAN"}, "range_of_λ_among_the_hybrids_as_percent_of_its_mean": 18}, "atoms_in_HSE06": {"orbital_that_takes_the_carrier": "By Löwdin's projections at x = 0.5 and one k-point, which can make like atoms differ, it has 61% on N4 (mostly p), 8% on N6 (mostly p) and 8% on N7 (mostly p), and 5% on the half of the atoms that is furthest from the defect.", "bonds_and_near_distances_that_change_most_Å_from_-1_to_-2": ["Si2–N4 1.737 → 1.642", "Si1–N4 1.736 → 1.643", "N4–Mg1 2.014 → 1.945", "Si1–N5 1.727 → 1.759", "Si2–N8 1.725 → 1.754", "Si2–N9 1.725 → 1.754"], "columns": "atom | place at x = 0, in Å from the defect's middle | move to x = 1, in Å | moments at x = 0 and 1, in μB | Bader charges likewise", "nearest_atoms": ["Mg1 | 0.00 0.00 0.00 | 0.07 -0.04 0.00 | 0.01 0.00 | 1.70 1.70", "N1 | 0.06 0.98 1.65 | -0.01 -0.01 0.00 | 0.00 0.00 | -2.38 -2.38", "N2 | 0.06 0.98 -1.65 | -0.01 -0.01 0.00 | 0.00 0.00 | -2.38 -2.38", "N3 | -1.49 -1.23 0.00 | 0.00 0.02 0.00 | 0.00 0.00 | -2.38 -2.38", "N4 | 1.57 -1.27 0.00 | 0.01 -0.01 0.00 | 0.63 0.00 | -1.79 -2.38", "N5 | 2.82 1.26 0.00 | 0.00 -0.01 0.00 | 0.00 0.00 | -2.40 -2.40", "Si1 | 3.10 -0.44 0.00 | -0.07 -0.05 0.00 | 0.04 0.00 | 3.19 3.19", "Si2 | 1.23 -2.97 0.00 | 0.01 0.09 0.00 | 0.04 0.00 | 3.19 3.19", "N6 | 1.41 -1.14 2.84 | 0.00 0.00 0.10 | 0.07 0.00 | -2.34 -2.39", "N7 | 1.41 -1.14 -2.84 | 0.00 0.00 -0.10 | 0.07 0.00 | -2.34 -2.39", "N8 | 0.41 -3.40 -1.45 | 0.00 0.01 0.00 | 0.01 0.00 | -2.39 -2.40", "N9 | 0.41 -3.40 1.45 | 0.00 0.01 0.00 | 0.01 0.00 | -2.39 -2.40"]}, "curves_in_HSE06": {"columns": "x | Q in u½Å | the cell's energy in eV above its own minimum, of Mg_Si(-1) | of Mg_Si(-2). Brackets mark a point that the curve leaves out, as one charge's electrons are changing their state there or before it, and a dash one that wasn't obtained.", "points": ["-2.21 | -2.33 | 2.586 | 6.275", "-1.60 | -1.68 | 1.389 | 4.293", "-1.03 | -1.09 | 0.593 | 2.734", "-0.49 | -0.52 | 0.139 | 1.537", "0.00 | 0.00 | 0.000 | 0.713", "0.25 | 0.26 | 0.036 | 0.409", "0.50 | 0.53 | 0.142 | 0.185", "0.75 | 0.79 | 0.317 | 0.047", "1.00 | 1.06 | 0.545 | 0.000", "1.43 | 1.51 | (0.788) | 0.149", "1.86 | 1.97 | – | 0.614", "2.29 | 2.41 | – | 1.415", "2.72 | 2.87 | – | 2.618"]}, "host_crystal": {"primitive_cell_Å": ["0.0000 0.0000 -2.9061", "3.8027 -6.5865 0.0000", "-7.6055 0.0000 0.0000"], "supercell_matrix": [[0, 2, 1], [0, 1, -1], [-4, -1, 0]], "nearest_image_Å": 13.2, "means_over_directions_in_r²SCAN": {"optical_permittivity": 4.02, "static_permittivity": 7.75, "mean_longitudinal_optical_phonon_meV": 130}, "masses_of_one_band_and_valley_in_HSE06": {"electron": {"density_of_states": 0.71, "harmonic_mean": 0.47}, "hole": {"density_of_states": 1.0, "harmonic_mean": 0.96}}}, "run_times": ["HSE06 relaxation and search for lower electronic states in our DFT code, 3 runs (168 atoms): 18 to 27 s each on one H200.", "HSE06 in our DFT code: both charges' relaxations, the points of both curves, and the searches for lower electronic states (168 atoms): 124 s on one H200.", "HSE06 relaxation of the perfect supercell, and band edges in the primitive cell, in our DFT code (168 atoms): 27 s on one H200.", "HSE06 electron–phonon couplings with the band edges in our DFT code (168 atoms): 99 s on one H200.", "DD-r²SCAN in our DFT code: both charges' relaxations, the points of both curves, and the searches for lower electronic states (168 atoms): 161 s on one H200.", "DD-r²SCAN relaxation of the perfect supercell, and band edges in the primitive cell, in our DFT code (168 atoms): 17 s on one H200.", "HISS in our DFT code: both charges' relaxations, the points of both curves, and the searches for lower electronic states (168 atoms): 175 s on one H200.", "HISS relaxation of the perfect supercell, and band edges in the primitive cell, in our DFT code (168 atoms): 37 s on one H200.", "r²SCAN in our DFT code: both charges' relaxations, the points of both curves, and the searches for lower electronic states (168 atoms): 300 s on 32 vCPUs (AMD EPYC).", "r²SCAN relaxation of the perfect supercell, and band edges in the primitive cell, in our DFT code (168 atoms): 12 s on 32 vCPUs (AMD EPYC)."]}